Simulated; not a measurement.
{"formula": "RhCuGa4", "space_group": "I4_1/amd", "property": "orbital make-up of the electronic states", "method": {"name": "r²SCAN, with Löwdin's projections of the states", "program": "our DFT code", "known_error": "In our tests on 61 crystals, our DFT code and VASP agreed within 0.05 eV on a centre and 1 point on a share nine times in ten, but another choice of orbitals often changes a share by 10 to 60% of itself, and typically moves a centre by 0.1 eV, or by 0.3 for an early metal's d and 0.7 for a metal's p."}, "notes": ["Our DFT code projects the states on free atoms' orbitals, made orthogonal by Löwdin's method, and our own script averages over energy, so counts and shares are approximate.", "A shell's centre is the mean energy of the middle 80% of its filled states, over all its element's atoms, and its marks are the means around their 10% and 90% points. Its count includes its share of the bonds, so a formally empty shell has one too.", "Energies are from the Fermi level, and states are counted down to −12 eV, or −17 for Ga 4s and Ga 4p. A shell may have gaps between its marks, so its centre is a mean and needn't be a level. Weight in a distant band can pull a mark far out, and the centre too.", "Densities of states are of both spins, and are converged to about 5%, except beside narrow peaks and in dips. Those at the Fermi level are averaged over about 0.1 eV, so beside a steep edge they take in its tail.", "The rest of the states lies in shells that aren't named, such as most elements' outer s, or in no orbital, as between the atoms. Most metals' empty p shells aren't projected on, so their neighbours' counts and shares take in part of that weight."], "structure": {"origin_choice": 2, "cell": {"a": 5.779, "c": 11.691}, "sites": [["Rh", "4a", 0, 0.75, 0.125], ["Cu", "4b", 0, 0.25, 0.375], ["Ga", "16f", 0.2526, 0, 0]], "relaxed_in": "r²SCAN", "starting_structure": "a calculated one from the Alexandria database"}, "values": {"filled_shells": {"Rh 4d": {"electrons_per_atom": 8.4, "centre_eV": -2.79, "lower_mark_eV": -5.0, "upper_mark_eV": -1.2}, "Cu 3d": {"electrons_per_atom": 9.7, "centre_eV": -3.86, "lower_mark_eV": -4.8, "upper_mark_eV": -2.9}, "Ga 4s": {"electrons_per_atom": 1.1, "centre_eV": -6.58, "lower_mark_eV": -9.6, "upper_mark_eV": -2.0}, "Ga 4p": {"electrons_per_atom": 2.0, "centre_eV": -3.7, "lower_mark_eV": -8.2, "upper_mark_eV": -0.6}}, "states_at_the_fermi_level_per_eV_per_atom": 0.39, "mean_states_per_eV_per_atom_in_ranges_from_the_fermi_level": {"−1.5 to 0 eV": 0.42, "−0.3 to 0 eV": 0.39, "0 to 0.3 eV": 0.38, "0 to 1.5 eV": 0.31}, "shares_at_the_fermi_level_percent": {"Ga 4p": 57, "Rh 4d": 23, "Ga 4s": 11, "Cu 3d": 4, "the rest": 6}, "states_at_the_fermi_level_per_eV_per_atom_of_its_element": {"Rh 4d": 0.53, "Cu 3d": 0.084, "Ga 4s": 0.063, "Ga 4p": 0.33}}, "ground_state": {"method": "r²SCAN", "program": "our DFT code", "energy_above_hull_meV_per_atom": 40, "magnetic_order": "none"}, "notes_on_the_results": {"notes": ["Within 1.5 eV of the Fermi level the density of states, per eV and atom and averaged over about 0.1 eV, is highest (0.48) at −1.00 eV. Within 1.5 eV of the Fermi level it is lowest (0.22) at +1.45 eV.", "The remaining notes are on the crystal's structure and ground state.", "The crystal's relaxation began in space group C2/c with 12 atoms in the primitive cell, and ended within 0.03 Å of the higher symmetry of space group I4_1/amd."]}, "run_times": {"this_property": ["Our DFT code, r²SCAN single point with density of states (12 atoms, 294 k-points, 1,859-point k-mesh for the density of states): 87 s on 16 vCPUs (Intel Xeon)."]}}